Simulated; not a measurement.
{"formula": "Si3N4", "space_group": "P6_3/m", "property": "a dopant's or impurity's charge states, levels and formation energy", "of": {"defect": "Zn on Si's site"}, "series": ["Guests on Si's site in Si3N4 (P6_3/m)", "Zn on Si's site in different crystals"], "results": {"r²SCAN": {"method": {"name": "r²SCAN supercell at one k-point, searched from several starting structures in PBEsol, corrected for its size, and set against HSE06's band edges, with the energies of the states that are stable or nearly so from a larger supercell of 168 atoms", "program": "VASP 6.6.1 for the supercells and the alignment of the band edges, and our DFT code for the host's permittivities, gap in HSE06 and competing phases, with our own scripts for the search, the relaxations and the size correction", "known_error": "As it's run here, against 16 measured levels of s and p elements on a site (12 in Si or Ge), this method was 0.09 eV off on average, or 7% of the gap (34% at worst), where guessing mid-gap is 31% off. That passed our mark. It gave no value for 2 more. The tests of the method as it's run here weren't blind: the calculation, and our rules for which values count, were refined after results on those cases had been seen, though nothing was fitted to them. Formation energies were checked only for 8 interstitial 3d metals in Si, and were 0.43 eV (16%) from measured ones on average, and mostly too low.", "formation_energies": "They are VASP's, all lowered by 0.07 eV, which is our DFT code's difference from it on single points at a charge of −2, each with its own elements. That is because VASP's PAW files here are lighter."}, "values": {"host_band_gap_in_HSE06_eV": 5.77, "stable_charges": [0, -1, -2], "transition_levels": [{"charges": "0/-1", "above_valence_band_eV": 1.04, "below_conduction_band_eV": 4.73}, {"charges": "-1/-2", "above_valence_band_eV": 1.73, "below_conduction_band_eV": 4.04}], "formation_energy_with_fermi_level_at_valence_band_top_eV": {"+1": 5.2, "0": 4.86, "-1": 5.89, "-2": 7.62, "-4": 19.87}, "formation_energy_with_fermi_level_in_mid_gap_eV": 1.86, "growth_for_these_energies": {"favours_the_defect": "most", "chemical_potentials_from_elements_at_0_K_eV": {"Zn": -0.19, "Si": -1.6}, "in_equilibrium_with": ["N₂ gas at 1000 K and 1 bar", "solid ZnSiN₂ from the Materials Project"]}, "unpaired_electrons": {"0": 2, "-1": 1, "-2": 0}, "capture_of_a_carrier": {"charge_before": -1, "captures": "electron", "zero_phonon_line_eV": 4.04, "relaxation_energy_eV": 0.74, "mean_phonon_energy_meV": 95, "huang_rhys_factor": 7.8, "classical_barrier_to_nonradiative_capture_eV": 3.68, "emission_peak_if_radiative_eV": 3.3, "emission_width_at_300_K_eV": 0.64}}, "bader_charges": {"method": "Bader's partition of r²SCAN's density in our DFT code, on VASP's structures and spins, in units of e. They are usually much smaller than formal charges.", "by_the_cell's_charge": {"0": {"guest": 1.23, "atom_that_it_replaces": 3.22, "nearest_neighbours": [{"element": "N", "count": 4, "mean_charge": -2.02, "in_the_perfect_crystal": -2.41}]}, "−1": {"guest": 1.21, "atom_that_it_replaces": 3.22, "nearest_neighbours": [{"element": "N", "count": 4, "mean_charge": -2.14, "in_the_perfect_crystal": -2.41}]}, "−2": {"guest": 1.19, "atom_that_it_replaces": 3.22, "nearest_neighbours": [{"element": "N", "count": 4, "mean_charge": -2.28, "in_the_perfect_crystal": -2.41}]}}}, "second_code": {"method": "Our DFT code repeated the stable states in r²SCAN as single points on VASP's structures and spins, with its own PAW files and its own energies of the elements. It then searched each for a lower electronic state, with the spin free and the atoms held. The structures, the band edges, any change in a larger supercell and any hydrogen-like estimate are taken from the first calculation, so those aren't checked.", "levels_above_valence_band": {"(0/−1)": {"VASP_eV": 1.04, "dft_eV": 1.02, "difference_as_percent_of_the_gap": -0.2}, "(−1/−2)": {"VASP_eV": 1.73, "dft_eV": 1.7, "difference_as_percent_of_the_gap": -0.5}}, "formation_energy_from_the_elements_in_mid_gap": {"VASP_eV": 3.34, "dft_eV": 3.27, "difference_as_percent": -2.2}, "search_by_charge": {"0": "It found no state more than 0.05 eV lower.", "−1": "It found no state more than 0.05 eV lower.", "−2": "It found no state more than 0.05 eV lower."}}, "g0w0": {"method": "Our DFT code ran G₀W₀ from r²SCAN, without spin–orbit coupling, on the host's own cell, with a k-mesh of 5×2×2, and on the defect's closed shells, with the supercell's 84 sites and one k-point. A closed shell's quasiparticle gives the level with the atoms held, and our own code corrects that for the cell's size, taking its charge as a point. VASP's energy of the relaxation that follows is added where an electron leaves, and subtracted where one arrives. A level that takes several electrons at once is the mean of its steps. These levels weren't converged in the cell's size or checked against measurements, and a d or f level can depend strongly on the functional from which G₀W₀ starts.", "host's_gap_eV": 6.63, "levels": {"(−1/−2)": {"r²SCAN's_level_as_percent_of_HSE06's_gap": 30, "G₀W₀'s_level_above_its_valence_band_eV": 1.71, "as_percent_of_its_gap": 26, "steps": [{"from_charge": -2, "to_charge": -1, "G₀W₀'s_level_with_the_atoms_held_eV": 1.2, "r²SCAN's_relaxation_energy_eV": 0.51}]}}}}, "HSE06": {"method": {"name": "HSE06 supercell at one k-point, with the atoms relaxed from where r²SCAN left them after a search in PBEsol, and corrected for its size, with r²SCAN's changes of energy in a larger supercell of 168 atoms", "program": "Our DFT code, after the semilocal runs in VASP 6.6.1, with our own scripts for the search, the relaxations and the size correction", "known_error": "As it's run here, against 18 measured levels of s and p elements on a site (13 in Si or Ge), this method was 0.08 eV off on average, or 9% of the gap (36% at worst), and mostly too high, where guessing mid-gap is 32% off. That passed our mark. The tests of the method as it's run here weren't blind: the calculation, and our rules for which values count, were refined after results on those cases had been seen, though nothing was fitted to them."}, "values": {"host_band_gap_eV": 5.77, "stable_charges": [0, -1, -2], "transition_levels": [{"charges": "0/-1", "above_valence_band_eV": 0.7, "below_conduction_band_eV": 5.06}, {"charges": "-1/-2", "above_valence_band_eV": 1.49, "below_conduction_band_eV": 4.28}], "capture_of_a_carrier": {"charge_before": -1, "captures": "electron", "zero_phonon_line_eV": 4.28, "relaxation_energy_eV": 0.84, "mean_phonon_energy_meV": 93, "huang_rhys_factor": 9.0, "classical_barrier_to_nonradiative_capture_eV": 3.51, "emission_peak_if_radiative_eV": 3.44, "emission_width_at_300_K_eV": 0.68}}}, "DD-RSH-CAM": {"method": {"name": "DD-RSH-CAM supercell at one k-point, with the atoms relaxed from where r²SCAN left them after a search in PBEsol, and corrected for its size, with r²SCAN's changes of energy in a larger supercell of 168 atoms", "program": "Our DFT code, after the semilocal runs in VASP 6.6.1, with our own scripts for the search, the relaxations and the size correction", "known_error": "As it's run here, against 16 measured levels of s and p elements on a site (13 in Si or Ge), this method was 0.10 eV off on average, or 10% of the gap (42% at worst), and mostly too high, where guessing mid-gap is 31% off. That passed our mark. It gave no value for 2 more. The tests of the method as it's run here weren't blind: the calculation, and our rules for which values count, were refined after results on those cases had been seen, though nothing was fitted to them."}, "values": {"host_band_gap_eV": 6.87, "stable_charges": null, "transition_levels": [{"charges": "0/-1", "above_valence_band_eV": null, "below_conduction_band_eV": null}, {"charges": "-1/-2", "above_valence_band_eV": null, "below_conduction_band_eV": null}, {"charges": "-2/-4", "above_valence_band_eV": null, "below_conduction_band_eV": null}]}}}, "agreement": "The functionals r²SCAN and HSE06 agree that this defect can turn negative (an acceptor level), and that it is stable at a charge of 0, −1 and −2. A level counts here however deep it is, and needn't dope the crystal. The defect has no settled list of charges in DD-RSH-CAM. Of the levels that can be compared, (0/−1) differs most: r²SCAN and HSE06 put it 18% and 12% of the way up their gaps, and differ by 6% of the gap. Levels that aren't settled in DD-RSH-CAM are left out of this comparison, and may differ more. These results aren't independent: the hybrids start from r²SCAN's structures and spins, or from each other's, and try no other charge, and r²SCAN takes HSE06's band edges.", "formation_energy_from_the_elements_in_mid_gap": {"about": "The guest comes from its element at 0 K, and any atom that it replaces returns to its own, so no compound limits their chemical potentials. The Fermi level is in the middle of HSE06's gap, and each method has its own lowest charge there. The elements have r²SCAN's structures and magnetic orders in each method, but for weak moments and moves worth under 0.05 eV, and any change that r²SCAN found in a larger supercell is added in each. Unless it's noted otherwise, the r²SCAN and rev-vdW-DF2 values are VASP's, shifted by our DFT code's difference from it on single points in r²SCAN. The HSE06 value comes from the same code and supercells as its levels, with no dispersion forces. The rev-vdW-DF2 value comes from single points in VASP on r²SCAN's structures and spins, at each charge within 0.5 eV of the lowest in r²SCAN. HSE06's and rev-vdW-DF2's formation energies haven't been checked against measurements.", "r²SCAN": {"program": "VASP, shifted towards our DFT code", "charge": -2, "energy_eV": 3.27}, "HSE06": {"program": "our DFT code", "charge": -2, "energy_eV": 3.21, "by_charge_with_fermi_level_at_valence_band_top_eV": {"0": 6.78, "−1": 7.49, "−2": 8.97}}, "rev-vdW-DF2": {"program": "VASP, shifted towards our DFT code", "charge": -2, "energy_eV": 3.19}, "agreement": {"on_the_sign": "they agree", "spread_eV": 0.08, "spread_as_percent_of_the_mean_size": 2}}, "explaining_quantities": {"about": "These are for the first supercell, and the charges that came out stable, except those whose energy is only an estimate. Each functional relaxes from the last one's structure, and stops once it's predicted to gain under 8 meV more (16 in r²SCAN, after its first step), so distances may be a few hundredths of an Å off its own minimum, or still the last one's. One k-point can split bonds that should be equal, by as much as 6% for a soft centre in a narrow gap, and so a splitting of that size doesn't show a real distortion. A guest's move off its site may be false too. Orbitals are Kohn–Sham ones at the supercell's one k-point, which misses the band edges, and count from that functional's own valence-band top with no correction for the cell's charge, so they aren't transition levels. The nearest atoms needn't all be bonded.", "host_band_edges_on_r²SCAN's_structure_with_the_mean_potentials_aligned": {"r²SCAN": {"valence_band_top_eV": 0.0, "conduction_band_bottom_eV": 4.98}, "HSE06": {"valence_band_top_eV": -0.69, "conduction_band_bottom_eV": 5.08}}, "host_static_permittivity_in_r²SCAN_principal_values": [7.8, 7.8, 7.8], "r²SCAN": {"moments_and_shares": "within VASP's atomic spheres", "nearest_atoms_of_the_replaced_atom_Å": {"N": [1.73, 1.73, 1.74, 1.74]}, "by_charge": {"0": {"nearest_atoms_Å": {"N": [1.89, 1.9, 1.94, 1.95]}, "guest_off_its_site_Å": 0.05, "largest_move_of_a_host_atom_Å": 0.19, "the_cell's_moment_μB": 2, "moment_on_the_guest_μB": 0.05, "highest_filled_orbital": {"eV": -0.16, "percent_on_the_guest": 4}, "lowest_empty_orbital": {"eV": 0.11, "percent_on_the_guest": 8}}, "-1": {"nearest_atoms_Å": {"N": [1.9, 1.9, 1.92, 1.96]}, "guest_off_its_site_Å": 0.07, "largest_move_of_a_host_atom_Å": 0.21, "the_cell's_moment_μB": 1, "moment_on_the_guest_μB": 0.02, "highest_filled_orbital": {"eV": 0.14, "percent_on_the_guest": 10}, "lowest_empty_orbital": {"eV": 0.65, "percent_on_the_guest": 5}}, "-2": {"nearest_atoms_Å": {"N": [1.92, 1.93, 1.93, 1.94]}, "guest_off_its_site_Å": 0.05, "largest_move_of_a_host_atom_Å": 0.22, "the_cell's_moment_μB": 0, "highest_filled_orbital": {"eV": 0.39, "percent_on_the_guest": 7}, "lowest_empty_orbital": {"eV": 5.4, "percent_on_the_guest": 0}}}}, "HSE06": {"moments_and_shares": "Hirshfeld's and Voronoi's, in our DFT code", "nearest_atoms_of_the_replaced_atom_Å": {"N": [1.73, 1.73, 1.74, 1.74]}, "by_charge": {"0": {"nearest_atoms_Å": {"N": [1.89, 1.89, 1.95, 1.98]}, "guest_off_its_site_Å": 0.09, "largest_move_of_a_host_atom_Å": 0.2, "the_cell's_moment_μB": 2, "moment_on_the_guest_μB": 0.06, "highest_filled_orbital": {"eV": -0.2, "percent_on_the_guest": 1}, "lowest_empty_orbital": {"eV": 1.05, "percent_on_the_guest": 4}}, "-1": {"nearest_atoms_Å": {"N": [1.9, 1.9, 1.93, 1.98]}, "guest_off_its_site_Å": 0.09, "largest_move_of_a_host_atom_Å": 0.22, "the_cell's_moment_μB": 1, "moment_on_the_guest_μB": 0.02, "highest_filled_orbital": {"eV": 0.08, "percent_on_the_guest": 4}, "lowest_empty_orbital": {"eV": 1.58, "percent_on_the_guest": 2}}, "-2": {"no_atom_moved_in_this_functional": true, "nearest_atoms_Å": {"N": [1.92, 1.93, 1.93, 1.94]}, "guest_off_its_site_Å": 0.05, "largest_move_of_a_host_atom_Å": 0.22, "the_cell's_moment_μB": 0, "highest_filled_orbital": {"eV": 0.32, "percent_on_the_guest": 3}, "lowest_empty_orbital": {"eV": 6.2, "percent_on_the_guest": 0}}}}, "DD-RSH-CAM": {"moments_and_shares": "Hirshfeld's and Voronoi's, in our DFT code", "nearest_atoms_of_the_replaced_atom_Å": {"N": [1.73, 1.74, 1.74, 1.74]}, "by_charge": {"+2": {"is_settled": false, "nearest_atoms_Å": {"N": [1.89, 1.94, 1.98, 2.03]}, "guest_off_its_site_Å": 0.06, "largest_move_of_a_host_atom_Å": 0.75, "the_cell's_moment_μB": 0, "highest_filled_orbital": {"eV": -0.38, "percent_on_the_guest": 0}, "lowest_empty_orbital": {"eV": 2.27, "percent_on_the_guest": 2}}, "+1": {"is_settled": false, "nearest_atoms_Å": {"N": [1.88, 1.95, 1.95, 1.98]}, "guest_off_its_site_Å": 0.08, "largest_move_of_a_host_atom_Å": 0.22, "the_cell's_moment_μB": 3, "moment_on_the_guest_μB": 0.06, "highest_filled_orbital": {"eV": -0.31, "percent_on_the_guest": 1}, "lowest_empty_orbital": {"eV": 2.19, "percent_on_the_guest": 3}}, "0": {"is_settled": false, "nearest_atoms_Å": {"N": [1.89, 1.89, 1.97, 2.01]}, "guest_off_its_site_Å": 0.11, "largest_move_of_a_host_atom_Å": 0.21, "the_cell's_moment_μB": 2, "moment_on_the_guest_μB": 0.04, "highest_filled_orbital": {"eV": -0.21, "percent_on_the_guest": 1}, "lowest_empty_orbital": {"eV": 2.54, "percent_on_the_guest": 2}}, "-1": {"is_settled": false, "nearest_atoms_Å": {"N": [1.91, 1.91, 1.92, 2.02]}, "guest_off_its_site_Å": 0.11, "largest_move_of_a_host_atom_Å": 0.23, "the_cell's_moment_μB": 1, "moment_on_the_guest_μB": 0.01, "highest_filled_orbital": {"eV": 0.0, "percent_on_the_guest": 2}, "lowest_empty_orbital": {"eV": 3.14, "percent_on_the_guest": 2}}, "-2": {"is_settled": false, "nearest_atoms_Å": {"N": [1.94, 1.94, 1.94, 1.95]}, "guest_off_its_site_Å": 0.06, "largest_move_of_a_host_atom_Å": 0.23, "the_cell's_moment_μB": 0, "highest_filled_orbital": {"eV": 0.28, "percent_on_the_guest": 2}, "lowest_empty_orbital": {"eV": 7.32, "percent_on_the_guest": 0}}, "-4": {"is_settled": false, "nearest_atoms_Å": {"N": [1.93, 1.94, 1.95, 1.96]}, "guest_off_its_site_Å": 0.06, "largest_move_of_a_host_atom_Å": 0.32, "the_cell's_moment_μB": 0, "highest_filled_orbital": {"eV": 2.99, "percent_on_the_guest": 0}, "lowest_empty_orbital": {"eV": 7.19, "percent_on_the_guest": 0}}}}}, "structure": {"host": {"relaxed_in": "r²SCAN", "relaxed_by": "our DFT code", "cell": {"a": 7.606, "c": 2.906}, "sites": [["Si", "6h", 0.1754, 0.406, 0.25], ["N", "2c", "1/3", "2/3", 0.25], ["N", "6h", 0.3303, 0.2991, 0.25]], "starting_structure": "a measured one from the Crystallography Open Database"}, "defect_in_r²SCAN": {"supercell_vectors_Å": [[3.803, -6.587, 5.812], [-7.606, 0.0, 5.812], [-3.803, -6.587, -5.812]], "the_16_nearest_atoms_from_the_guest_by_charge_Å": {"0": [["N", -0.85, -0.53, 1.61], ["N", -0.85, -0.52, -1.61], ["N", 1.81, -0.68, 0.0], ["N", 0.27, 1.93, 0.0], ["Si", 0.04, -0.01, 2.92], ["Si", 0.04, 0.01, -2.92], ["Si", -2.2, -1.52, 1.48], ["Si", -2.2, -1.51, -1.48], ["Si", -1.19, 2.85, 0.0], ["N", -2.54, 1.77, 0.0], ["Si", 2.5, -1.14, 1.47], ["Si", 2.5, -1.15, -1.48], ["Si", 1.91, 2.49, 0.0], ["N", -2.16, -2.44, -0.01], ["N", 0.24, 1.73, 2.84], ["N", 0.25, 1.75, -2.83]], "-1": [["N", -0.87, -0.5, 1.62], ["N", -0.87, -0.49, -1.62], ["N", 1.79, -0.69, 0.0], ["N", 0.29, 1.94, 0.0], ["Si", 0.05, 0.01, -2.9], ["Si", 0.05, -0.01, 2.9], ["Si", -2.19, -1.49, -1.48], ["Si", -2.19, -1.5, 1.48], ["Si", -1.18, 2.85, 0.0], ["Si", 2.5, -1.12, 1.43], ["Si", 2.5, -1.12, -1.44], ["N", -2.54, 1.78, 0.0], ["Si", 1.92, 2.49, 0.0], ["N", -2.17, -2.44, -0.01], ["N", 0.27, 1.75, -2.83], ["N", 0.25, 1.73, 2.85]], "-2": [["N", -0.87, -0.54, 1.63], ["N", -0.88, -0.52, -1.63], ["N", 0.28, 1.91, 0.01], ["N", 1.79, -0.75, 0.0], ["Si", 0.04, -0.01, -2.91], ["Si", 0.04, -0.03, 2.91], ["Si", -1.11, 2.79, 0.0], ["Si", -2.18, -1.52, 1.48], ["Si", -2.18, -1.52, -1.49], ["Si", 1.84, 2.43, 0.0], ["N", -2.53, 1.76, 0.0], ["Si", 2.5, -1.15, 1.43], ["Si", 2.5, -1.15, -1.44], ["N", -2.17, -2.46, -0.01], ["N", 0.27, 1.72, -2.91], ["N", 0.25, 1.7, 2.93]]}}}, "notes": {"on all the methods": ["Charges from +2 to −4 were calculated, in a supercell of 84 atoms whose images lie 9.6 Å apart. There, at one mean-value k-point, away from Γ, VASP relaxed 65 defect structures with PBEsol, and then, with r²SCAN, the best at each charge that the defect held. A relaxation stops, often at its first step in the second functional, once it is predicted to gain under 4 meV more in the first or 8 meV in the second (16 after its first step), and that gain is counted. One that runs out of steps may have up to 50 meV left. The size correction (after Kumagai and Oba) uses a static permittivity of 7.7 to 7.8 by axis. Of the structures in PBEsol, 24 began from random distortions, at charges of +1, 0, −1 and −2. Where PBEsol left other forms near the best there, the lowest few were relaxed in r²SCAN too. That stage found no clearly lower state that is counted.", "Only the nearest neighbours are listed, so longer bonds may be left out.", "Every value leaves out spin–orbit coupling, which in r²SCAN hardly changes the host's gap.", "The host was relaxed with its symmetry kept. On a coarser k-mesh that both codes took, VASP's gap with the supercell's PAW files differs from our DFT code's in HSE06 by −0.003 eV (−0.1%), and in DD-RSH-CAM by +0.005 eV (+0.1%).", "DD-RSH-CAM's share of exact exchange comes from the electronic permittivity in r²SCAN, and wasn't made self-consistent. Fitted to the screening in the random-phase approximation on r²SCAN's bands, its inverse range is 1.46 Å⁻¹.", "The search can still miss a lower structure. In 91 settled defects of a random sample, twelve further random starting structures at each charge that they held lowered the least energy at some Fermi level by over 0.1 eV in 11, in r²SCAN's first supercell. The median of those falls was 0.4 eV (17% of the gap), and the largest 1.9 eV. Counting unstable charges too, 27 of 424 states fell by over 0.1 eV. This record's values include no such further random structures.", "To scale any error here, 0.1 eV is 1.7% of this crystal's gap in HSE06. The tests and other runs of ours that the methods' notes cite mostly used earlier builds of the programs."], "on r²SCAN": ["Aligned by the mean electrostatic potential, HSE06's valence-band top lies 0.69 eV below r²SCAN's, and its conduction-band bottom 0.10 eV above r²SCAN's, whose gap is 4.98 eV with the supercell's settings. Unless it is said below, a deep level stays put while those edges move, so its depth changes by that edge's shift.", "With r²SCAN, VASP also relaxed the states that are stable or nearly so in a larger supercell, of 168 atoms whose images lie 13.2 Å apart, and corrected them likewise. That changed their energies by −0.05 eV at 0, 0.00 eV at −1 and 0.00 eV at −2. The results include those changes, while the structures and the relaxation that follows a capture are the first cell's. Any other charge takes the change of the nearest one that was repeated. Counting from the valence-band top, the first cell alone gave (0/−1) at 0.98 eV; (−1/−2) at 1.73 eV.", "No positive state was found to be stable in the gap (though the crossing (+1/0) lies only 0.34 eV inside the valence band).", "At a charge of −2, it has 4 N at 1.93 Å, where Si had 4 N at 1.73 Å. At a charge of −1, with one unpaired electron and 60% of the atoms' spin on one N, it has 4 N at 1.90 to 1.96 Å, where Si had 4 N at 1.73 Å. At a charge of 0, with two unpaired electrons and 47% of the atoms' spin on two N, it has 4 N at 1.89 to 1.95 Å, where Si had 4 N at 1.73 Å.", "At a charge of −1 the defect can capture an electron from the conduction-band bottom, which frees 4.04 eV. The atoms then move, by 0.9 amu^½ Å in mass-weighted distance, and give 0.74 eV to phonons, so the emission peaks at 3.30 eV. Of that relaxation, 0.24 eV is the correction for the cell's size, mostly for the ions' polarisation beyond it. The motion and its forces are only those within the cell. By the forces that set off that motion, the phonons' mean energy is 95 meV, and so the Huang–Rhys factor is 7.8. That makes the band 0.62 eV wide at half its height in the cold, and 0.64 eV at 300 K. The two states' parabolas cross 3.7 eV up, which is the classical barrier to capture without light. Any error in HSE06's gap passes into these energies. Stiff modes rule the phonons' mean energy, so the Huang–Rhys factor is a lower bound. The electron is taken from its band's edge, though by this method it first traps itself in this crystal, by perhaps 0.28 eV, which would lower the zero-phonon line by as much. In our tests of an earlier version of this method in GaN, emission peaks were 0.15 to 0.9 eV too low, or 4 to 26% of its gap.", "With the Fermi level at the valence-band top, the formation energy is 6.47 eV at a charge of +2. By these runs that charge is never stable, and in a larger cell the defect may not keep it.", "N₂ is taken as no richer than at 1000 K and 1 bar, and all else is at 0 K. With the Fermi level less than 1.96 eV below the conduction-band bottom its energy is below zero, so it would form until it had pushed the Fermi level back.", "At a charge of +1, where it isn't stable, the last carriers may be the band's own, which only so small a cell holds near the defect. The size correction reaches 3.6 eV in the first supercell, so the energy at a charge of −4 is less sure. HSE06 often makes so wide a gap too narrow, by a few tenths of an eV or, in the widest, by over 2 eV, so levels may lie further from one edge or both than is given, and one just inside the true gap may be missed. The edges' error also passes into the formation energies of charged states, and of those with a shallow or localised carrier.", "The chemical potentials rest on energies at 0 K in r²SCAN, by our DFT code, of the elements, the host and any competing phases, each relaxed within its symmetry and searched for lower magnetic states in small cells. Those phases were picked from lists of known and predicted crystals by earlier calculations and learned potentials' estimates, so one may have been missed. Unmeasured cells that seem to be only the host with a little of the guest weren't counted."], "on HSE06": ["Our DFT code then relaxed the perfect cell and six of the defect's structures in HSE06, on the same lattice. The perfect cell's atoms hardly moved. The valence-band top and the gap of 5.77 eV are HSE06's by our DFT code for the crystal's own cell, whose atoms were relaxed likewise, but on a k-mesh and with its symmetry kept. That hardly changed the gap.", "At each structure's end our DFT code searched for a lower electronic state, with the net spin free. The atoms were held in that search, so it can miss a state that is lower only once they have moved. At a charge of +2 the state that counts is that search's, with opposed moments and no net spin, and lies 0.63 eV below the state with no net spin from which the search began, which is part of its gain on relaxing.", "With r²SCAN, VASP also relaxed the states that are stable or nearly so in a larger supercell, of 168 atoms whose images lie 13.2 Å apart, and corrected them likewise. That changed their energies by −0.05 eV at 0, 0.00 eV at −1 and 0.00 eV at −2. HSE06 wasn't run in that cell, and its energies at those charges are given the same changes. Any other charge takes the change of the nearest one that was repeated.", "As the Fermi level rises through the gap, the defect's charge goes from 0 to −1, then −2. (0/−1) lies 0.70 eV above the valence-band top and 5.06 eV below the conduction-band bottom. (−1/−2) lies 1.49 eV above the valence-band top and 4.28 eV below the conduction-band bottom. No positive state was found to be stable in the gap (though the crossing (+1/0) lies only 0.02 eV inside the valence band).", "Counting from the valence-band top, the study from r²SCAN's energies, in the same gap, has (0/−1) at 1.04 eV; (−1/−2) at 1.73 eV.", "At a charge of −2, it has 4 N at 1.93 Å, where Si had 4 N at 1.73 Å. At a charge of −1, with one unpaired electron and 63% of the atoms' spin on one N, it has 4 N at 1.90 to 1.98 Å, where Si had 4 N at 1.73 Å. At a charge of 0, with two unpaired electrons and 62% of the atoms' spin on two N, it has 4 N at 1.89 to 1.98 Å, where Si had 4 N at 1.73 Å.", "At a charge of +2 it can rearrange, but the best such structure that was found misses being stable by 0.39 eV where it comes nearest: it has 4 N at 1.88 to 2.03 Å, where Si had 4 N at 1.73 Å, and 2 N atoms have moved 0.6 to 0.7 Å off their sites, and two N have formed a bond of 1.58 Å.", "The defect's own relaxation in HSE06 gained 0.65 eV at +2, 0.25 eV at +1, 0.09 eV at 0, 0.02 eV at −1, 0.00 eV at −2 and 0.01 eV at −4.", "At a charge of −1 the defect can capture an electron from the conduction-band bottom, which frees 4.28 eV. The atoms then move, by 1.0 amu^½ Å in mass-weighted distance, and give 0.84 eV to phonons, so the emission peaks at 3.44 eV. Of that relaxation, 0.24 eV is the correction for the cell's size, mostly for the ions' polarisation beyond it. The motion and its forces are only those within the cell. By the forces that set off that motion, the phonons' mean energy is 93 meV, and so the Huang–Rhys factor is 9.0. That makes the band 0.66 eV wide at half its height in the cold, and 0.68 eV at 300 K. The two states' parabolas cross 3.5 eV up, which is the classical barrier to capture without light. Any error in HSE06's gap passes into these energies. Stiff modes rule the phonons' mean energy, so the Huang–Rhys factor is a lower bound. This hybrid's light, as it's calculated here, wasn't checked against measurement.", "HSE06 often makes so wide a gap too narrow, by a few tenths of an eV or, in the widest, by over 2 eV, so levels may lie further from one edge or both than is given, and one just inside the true gap may be missed.", "The search can miss holes that are trapped on separate anions, and the hybrid was given a further start for them only where its notes say so, on one choice of atoms. So a state with several holes may lie lower than any here, by some tenths of an eV or more, which would move or add levels on the valence band's side."], "on DD-RSH-CAM": ["Our DFT code then relaxed the perfect cell and six of the defect's structures in DD-RSH-CAM, on the same lattice. The perfect cell's atoms moved by up to 0.01 Å, which gained 0.00 eV, and the defect's structures were given the same moves beforehand. The valence-band top and the gap of 6.87 eV are DD-RSH-CAM's by our DFT code for the crystal's own cell, whose atoms were relaxed likewise, but on a k-mesh and with its symmetry kept. That hardly changed the gap. DD-RSH-CAM's share of exact exchange falls from 100% at short range to 25% at long range, which is the inverse of the crystal's electronic permittivity, and is half way between at 0.3 Å.", "A charge of +1 or +2 isn't counted, since its last carriers may belong to the host, and stay near the defect only in so small a cell. But it may be a real state of the defect.", "At each structure's end our DFT code searched for a lower electronic state, with the net spin free. The atoms were held in that search, so it can miss a state that is lower only once they have moved. At a charge of +2 the state that counts is that search's, with opposed moments and no net spin, and lies 1.36 eV below the state with no net spin from which the search began, which is part of its gain on relaxing.", "With r²SCAN, VASP also relaxed the states that are stable or nearly so in a larger supercell, of 168 atoms whose images lie 13.2 Å apart, and corrected them likewise. That changed their energies by −0.05 eV at 0, 0.00 eV at −1 and 0.00 eV at −2. DD-RSH-CAM wasn't run in that cell, and its energies at those charges are given the same changes. Any other charge takes the change of the nearest one that was repeated.", "As the Fermi level rises through the gap, the defect's charge seems to go from +2 to +1, then 0, then −1, then −2, then −4. (+2/+1) isn't settled, and came out 0.07 eV above the valence-band top and 6.80 eV below the conduction-band bottom. (+1/0) isn't settled, and came out 0.68 eV above the valence-band top and 6.19 eV below the conduction-band bottom. (0/−1) isn't settled, and came out 1.39 eV above the valence-band top and 5.48 eV below the conduction-band bottom. (−1/−2) isn't settled, and came out 2.23 eV above the valence-band top and 4.64 eV below the conduction-band bottom. (−2/−4) isn't settled: at a charge of −3, its hole might trap itself in so polar a crystal, and no distortion that would trap it was calculated. Whatever that state's energy, the charges −2 and −4 cross 6.76 eV above the valence-band top and 0.12 eV below the conduction-band bottom. The charge of −2 may not be stable at all, since the state at a charge of −3 may lie lower.", "Counting from the valence-band top, the study from r²SCAN's energies, in HSE06's gap of 5.8 eV, has (0/−1) at 1.04 eV; (−1/−2) at 1.73 eV. That puts (0/−1) 4.73 eV and (−1/−2) 4.04 eV below HSE06's conduction-band bottom.", "At a charge of −2, it has 4 N at 1.94 Å, where Si had 4 N at 1.73 Å. At a charge of −1, with one unpaired electron and 69% of the atoms' spin on one N, it has 4 N at 1.91 to 2.02 Å, where Si had 4 N at 1.73 Å. At a charge of 0, with two unpaired electrons and 70% of the atoms' spin on two N, it has 4 N at 1.89 to 2.01 Å, where Si had 4 N at 1.73 Å. At a charge of −4, it has 4 N at 1.93 to 1.96 Å, where Si had 4 N at 1.73 Å. At a charge of +1, with three unpaired electrons and 71% of the atoms' spin on three N, it has 4 N at 1.88 to 1.98 Å, where Si had 4 N at 1.73 Å.", "The defect's own relaxation in DD-RSH-CAM gained 1.40 eV at +2, 0.49 eV at +1, 0.24 eV at 0, 0.05 eV at −1, 0.01 eV at −2 and 0.02 eV at −4.", "The following capture's numbers are only for information, and aren't settled, since its level isn't. At a charge of −1 the defect can capture an electron from the conduction-band bottom, which frees 4.64 eV. The atoms then move, by 1.2 amu^½ Å in mass-weighted distance, and give 1.01 eV to phonons, so the emission peaks at 3.63 eV. Of that relaxation, 0.24 eV is the correction for the cell's size, mostly for the ions' polarisation beyond it. The motion and its forces are only those within the cell. By the forces that set off that motion, the phonons' mean energy is 91 meV, and so the Huang–Rhys factor is 11. That makes the band 0.72 eV wide at half its height in the cold, and 0.74 eV at 300 K. The two states' parabolas cross 3.3 eV up, which is the classical barrier to capture without light. Any error in DD-RSH-CAM's gap passes into these energies.", "That near the valence-band top, and at so high a charge, (+2/+1) may not lie in the gap at all, given the error of the correction for the cell's size.", "The search can miss holes that are trapped on separate anions, and the hybrid was given a further start for them only where its notes say so, on one choice of atoms. So a state with several holes may lie lower than any here, by some tenths of an eV or more, which would move or add levels on the valence band's side."]}, "run_times": ["HSE06 single point, with a search for lower states, in our DFT code (84 atoms): 217 s on 8 vCPUs (AMD EPYC).", "HSE06 relaxation, with a search for lower states, in our DFT code (84 atoms): 79 s on 8 vCPUs (AMD EPYC).", "HSE06 band edges of the host in our DFT code (14 atoms): 9 s on 16 vCPUs (AMD EPYC).", "HSE06 relaxation of the host's own cell in our DFT code (14 atoms): 15 s on 8 vCPUs (AMD EPYC).", "HSE06 band edges of the host in our DFT code (14 atoms): 36 s on 8 vCPUs (Intel Xeon).", "HSE06 relaxation, with a search for lower states, in our DFT code, 4 runs (84 atoms): 23 to 34 s each on one H200.", "HSE06 relaxation, with a search for lower states, in our DFT code, 2 runs (84 atoms): 13 s each on one H100.", "DD-RSH-CAM single point, with a search for lower states, in our DFT code (84 atoms): 264 s on 8 vCPUs (AMD EPYC).", "DD-RSH-CAM relaxation, with a search for lower states, in our DFT code (84 atoms): 142 s on 8 vCPUs (AMD EPYC).", "DD-RSH-CAM band edges of the host in our DFT code (14 atoms): 12 s on 16 vCPUs (AMD EPYC).", "DD-RSH-CAM relaxation of the host's own cell in our DFT code (14 atoms): 55 s on 8 vCPUs (Intel Xeon).", "DD-RSH-CAM band edges of the host in our DFT code (14 atoms): 49 s on 8 vCPUs (Intel Xeon).", "DD-RSH-CAM relaxation, with a search for lower states, in our DFT code, 3 runs (84 atoms): 28 to 59 s each on one H200.", "DD-RSH-CAM relaxation, with a search for lower states, in our DFT code, 3 runs (84 atoms): 20 to 39 s each on one H100.", "HSE06 single point, with a search for lower states, in our DFT code (84 atoms): 11 s on one H200.", "DD-RSH-CAM single point, with a search for lower states, in our DFT code (84 atoms): 18 s on one H200.", "HSE06 single point of a reference in our DFT code, 2 runs (2 atoms): 13 to 49 s each on 8 vCPUs (AMD EPYC).", "r²SCAN single point, with a search for lower states, in our DFT code, 4 runs (84 atoms): 31 to 68 s each on 8 vCPUs (AMD EPYC, Intel Xeon).", "r²SCAN single point of a reference in our DFT code, 2 runs (2 atoms): 3 to 8 s each on 8 vCPUs (AMD EPYC).", "G₀W₀ of the host in our DFT code (14 atoms): 8 s on 16 vCPUs (AMD EPYC).", "G₀W₀ of a doped supercell in our DFT code (84 atoms): 39 s on 16 vCPUs (AMD EPYC)."]}